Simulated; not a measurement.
{"formula": "Y6Ag2Zn", "space_group": "Immm", "property": "electric field gradients and quadrupole couplings", "method": {"name": "r²SCAN", "program": "dft", "known_error": "In our tests on 74 crystals, 83 quadrupole couplings of various elements lay typically 10% from the measured ones, and within 25% four times in five, though small ones can be far off."}, "notes": ["The gradients are for atoms at rest. Vzz is the tensor's principal value of largest size. A coupling is the size of eQVzz/h, for the isotope's tabulated quadrupole moment Q (Stone, IAEA, INDC(NDS)-0833, 2021). A site's number counts its element's sites in the structure's order."], "caution": "Some of these results are doubtful; see the notes after them.", "values": {"sites": {"Y1": {"Vzz_1e21_V_per_m2": -1.22, "asymmetry": 0.59}, "Y2": {"Vzz_1e21_V_per_m2": -5.29, "asymmetry": 0.65}, "Y3": {"Vzz_1e21_V_per_m2": -5.22, "asymmetry": 0.86}, "Ag1": {"Vzz_1e21_V_per_m2": 14.4, "asymmetry": 0.71}, "Ag2": {"Vzz_1e21_V_per_m2": -4.39, "asymmetry": 0.87}, "Zn1": {"Vzz_1e21_V_per_m2": 2.68, "asymmetry": 0.35, "Vzz_axis": "along a (towards a neighbouring Ag)", "isotope": "67Zn", "quadrupole_coupling_size_MHz": 7.91, "highest_NQR_line_MHz": 2.32}, "Zn2": {"Vzz_1e21_V_per_m2": -3.19, "asymmetry": 0.75, "Vzz_axis": "along b", "isotope": "67Zn", "quadrupole_coupling_size_MHz": 9.4, "highest_NQR_line_MHz": 2.59}}}, "structure": {"cell": {"a": 9.76, "b": 10.05, "c": 10}, "sites": [["Y", "8l", 0, 0.1723, 0.2189], ["Y", "8m", 0.3248, 0, 0.2673], ["Y", "8n", 0.3072, 0.2463, 0], ["Ag", "4e", 0.1464, 0, 0], ["Ag", "4g", 0, 0.3661, 0], ["Zn", "2b", 0, 0.5, 0.5], ["Zn", "2c", 0.5, 0.5, 0]], "relaxed_in": "r²SCAN", "starting_structure": "a calculated one from the Alexandria database"}, "ground_state": {"method": "r²SCAN", "program": "dft", "energy_above_hull_meV_per_atom": 58, "magnetic_order": "none"}, "notes_on_the_results": {"notes": ["At Y1, Y2, Y3, Ag1 and Ag2, a coarser mesh of k-points may change the gradient by up to a quarter, or by 0.04 × 10²¹ V/m² where it is small.", "Where the asymmetry is near 1, Vzz's sign and axis say little."]}, "run_times": {"this_property": ["r²SCAN single point with electric field gradients, 2 runs (18 atoms): 29 s (192 k-points) and 52 s (500 k-points) on 16 vCPUs (Intel Xeon)."]}}